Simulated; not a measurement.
{"formula": "C18H15AgN4O4", "space_group": "P-1", "property": "band gap", "method": {"name": "HSE06, without phonons or spin–orbit coupling, but for the values that name the coupling", "program": "dft"}, "notes": ["HSE06's band edges were sought on its k-mesh, at points where the ground state's bands lie at or near their edges, and where its own levels pointed to a narrower gap. So a place that symmetry doesn't fix is usually taken from those bands, and is only rough.", "Coordinates of k are in the reciprocal axes of the conventional cell."], "values": {"band_gap_eV": 4.26, "gap_type": "indirect", "valence_top_at": "zone-boundary point k = (0.5, −0.5, 0)", "conduction_bottom_at": "near k = (0.32, 0.03, −0.23)", "least_direct_gap_eV": 4.33, "least_direct_gap_at": "zone-boundary point k = (0, 0, 0.5)", "band_gap_with_spin_orbit_eV": 4.24}, "structure": {"cell": {"a": 6.231, "b": 7.929, "c": 8.478, "alpha": 75.49, "beta": 82.1, "gamma": 90.38}, "sites": [["Ag", "1a", 0, 0, 0], ["C", "2i", 0.1584, 0.2018, 0.272], ["C", "2i", 0.2019, 0.2992, 0.1093], ["C", "2i", 0.2282, 0.4146, 0.6608], ["C", "2i", 0.3114, 0.7256, 0.1601], ["C", "2i", 0.3057, 0.0826, 0.3422], ["C", "2i", 0.3992, 0.2745, 0.0209], ["C", "2i", 0.4068, 0.4802, 0.7401], ["C", "2i", 0.4514, 0.843, 0.9084], ["C", "2i", 0.4975, 0.9418, 0.7461], ["O", "2i", 0.156, 0.5406, 0.5551], ["O", "2i", 0.1654, 0.261, 0.6978], ["N", "2i", 0.2712, 0.8386, 0.0252], ["N", "2i", 0.4938, 0.3469, 0.8609], ["H", "1g", 0, 0.5, 0.5], ["H", "2i", 0.0082, 0.219, 0.3462], ["H", "2i", 0.0863, 0.3886, 0.0542], ["H", "2i", 0.2048, 0.6939, 0.2759], ["H", "2i", 0.2626, 0.007, 0.4683], ["H", "2i", 0.342, 0.582, 0.7972], ["H", "2i", 0.3849, 0.0368, 0.695], ["H", "2i", 0.4607, 0.4576, 0.3552]], "relaxed_in": "r²SCAN+rVV10", "starting_structure": "a measured one from the Crystallography Open Database"}, "ground_state": {"method": "r²SCAN+rVV10", "program": "dft", "energy_above_hull_meV_per_atom": 202, "band_gap_eV": 3.25, "magnetic_order": "none"}, "notes_on_the_results": {"notes": ["The gap with spin–orbit coupling is HSE06's, less the 0.02 eV that the coupling takes from the gap in r²SCAN on this structure.", "The remaining notes are on the crystal's structure and ground state.", "Its volume ends 6% smaller than in the measured structure from which it began. The calculation leaves out thermal and zero-point expansion."], "on_the_method": {"known_error": "In our tests on crystals other than halides to which it gave 4 to 6 eV, HSE06 missed 14 measured band gaps by 0.4 eV on average, nearly always too narrow, and 28 edges of absorption by as much, either way."}}, "run_times": {"this_property": ["HSE06 single point with band energies (42 atoms, 18 k-points, bands at 8 k-points): 34 s on 16 vCPUs (AMD EPYC).", "r²SCAN single point, 2 runs (42 atoms): 7 s (24 k-points) and 15 s (96 k-points) on 16 vCPUs (AMD EPYC).", "r²SCAN single point with band energies, 3 runs (42 atoms, 24 k-points): from 8 s (bands at 30 k-points) to 19 s (bands at 106 k-points) on 16 vCPUs (AMD EPYC), summing to 41 s.", "r²SCAN+SOC single point with band energies (42 atoms, 24 k-points, with a search for the band edges over many further k-points): 24 s on 16 vCPUs (AMD EPYC).", "Together these used 32 vCPU-minutes.", "Of these, the runs added for a study of the band edges with spin–orbit coupling (methods run: r²SCAN, r²SCAN+SOC) used 23 vCPU-minutes.", "A calculation may also rest on runs that weren't added for it."]}}